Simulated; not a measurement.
{"material": "amorphous SiO₂/largely crystalline HfO₂ with an oxide layer of 50% U and 50% Zr", "family": "dipole layers between amorphous silica and largely crystalline hafnia", "design": {"dopant": "U", "codopant": "Zr", "share": 50}, "added_cations_1e14_per_cm2": {"U": 3.63, "Zr": 3.63}, "method": "Learned potentials made this structure. NEP89 quenched the two films, and PET-MAD relaxed them, and then, with every mass set to 25 u, melted the middle of the stack at 5000 K, held it at 3200 K for 4.5 ps, cooled it to 1400 K in 9 ps and then to 100 K, and relaxed it. r²SCAN at 500 eV (PAW, Γ point, dipole correction) then relaxed it for up to 12 steps, towards 0.12 eV/Å. Atoms tagged 0 stayed where the potentials put them, and those tagged 2 moved as one body. The undoped stacks' and crystalline oxides' values were calculated beforehand in the DFT code, with the same PAW files. A threshold shift is the vacuum step of a blank, which is the same stack with a layer of HfO₂, less this stack's.", "check_against_measurements": "This method missed its check: for six elements, differences between mean shifts were 0.32 V off, where 0.25 was allowed and predicting no change gives 0.44. That supports a large change's direction, and not its size. The other quantities are unchecked. No measured shift was compared for U. No measured shift was compared for Zr.", "limits": "There is no silicon channel, gate metal or fixed charge, and the layer was put at the interface by hand. The potentials have no explicit long-range electrostatics. PET-MAD's energies favour large dipoles more than r²SCAN's do, so it probably exaggerates differences between layers. The slab's free faces can set its gap. The melt's height is fixed by an assumed volume for each oxide, which the added thickness mostly repeats.", "note": "This is one small glass. Its step scatters from glass to glass by 0.6 to 1.2 V, depending on the layer, so only the mean of many is a prediction. A state's shares are as the DFT code divides it among the atoms, and another division would give other shares.", "zero_of_the_shifts": "The blank only adds HfO₂ to HfO₂, which should shift nothing, yet its vacuum step lies 0.26 ± 0.05 V from that of the stack with no layer, for an unknown cause. So the zero of these shifts is unsure by about that much, and those from the blank were mostly more negative than the measured ones. This layer's mean shift is negative from the blank and positive from the stack with no layer, so the calculation doesn't show which way it moves a threshold.", "threshold_shift_of_all_cells_V": {"mean": -0.184, "standard_error": 0.067, "cells": 123, "mean_from_the_stack_with_no_layer": 0.084}, "r2SCAN": {"vacuum_step_hafnia_less_silica_eV": -1.367, "slab_gap_eV": 1.744, "highest_filled_state_shares": {"Si": 0.0, "O": 0.9, "Hf": 0.06, "Zr": 0.0, "U": 0.04}, "lowest_empty_state_shares": {"Si": 0.0, "O": 0.08, "Hf": 0.0, "Zr": 0.0, "U": 0.92}, "threshold_shift_V": -0.655, "largest_force_left_eV_per_angstrom": 0.218, "dopants": {"U": {"effective_coordination_number": 4.52, "oxygen_bond_angstrom": 2.018, "share_of_its_oxygens_on_Si": 0.15, "share_of_its_oxygens_on_Hf": 0.6}, "Zr": {"effective_coordination_number": 4.84, "oxygen_bond_angstrom": 2.066, "share_of_its_oxygens_on_Si": 0.44, "share_of_its_oxygens_on_Hf": 0.33}}, "Si_O_Si_bridges": 42, "oxygens_on_one_Si": 12, "O_O_bonds": 0}, "structure_from_the_learned_potentials": {"cell_angstrom": [10.5, 10.5, 30.0], "elements": "Si O Si O Si O Si Si O O O Si O Si O O O Si O O O O Si O Si O O O O Si O O O O O O Si Si Si Si Si O O O O O Si O O O O O O O O O Si O O O Si Si O O O Si O Si O O Si Si O O Hf Hf O O Hf O Hf O O O O Hf Hf O Hf O Hf O O Hf O O O O O Hf O Hf O O O O Hf O O O O Hf O O Hf O O Hf Hf O O Hf O Hf Hf O Hf O O O Hf O O O Hf O O O O O O Hf Hf O O O O O Zr U O O O O Zr O U O O O O O O U O Zr Zr O U O O O", "tags": "0101000011111101111111011001100100101110100001111000001000010100110100101212211221211221122211122111212111112212111122111222121212212212221212221111111111111111111111111111", "positions_angstrom": [[3.743, 9.258, 7.431], [5.039, 3.351, 11.51], [0.996, 9.025, 6.59], [3.516, 1.404, 10.763], [5.669, 6.847, 7.597], [3.729, 0.395, 7.645], [1.188, 6.043, 6.27], [9.689, 3.949, 6.039], [9.924, 9.056, 12.148], [1.444, 7.73, 12.974], [8.95, 3.988, 12.599], [8.727, 1.288, 9.48], [0.981, 7.624, 10.358], [1.555, 4.26, 11.08], [6.398, 7.084, 9.022], [4.534, 9.164, 14.995], [3.404, 4.428, 16.295], [8.537, 5.544, 12.436], [0.367, 4.745, 10.082], [9.023, 2.527, 10.48], [6.019, 4.121, 14.026], [0.815, 3.02, 11.825], [3.985, 4.706, 6.392], [9.627, 1.429, 12.951], [2.922, 0.169, 11.598], [5.349, 4.508, 5.466], [6.988, 3.467, 7.3], [8.776, 0.044, 10.448], [4.154, 9.873, 12.251], [10.188, 5.199, 8.705], [9.614, 4.097, 7.666], [1.862, 0.569, 12.807], [8.946, 6.193, 8.989], [3.477, 3.138, 6.63], [2.067, 5.319, 12.202], [4.702, 2.614, 8.712], [5.131, 3.073, 13.155], [4.24, 7.547, 15.169], [4.094, 2.817, 10.266], [4.295, 1.884, 7.327], [9.714, 2.72, 11.951], [2.595, 9.152, 6.282], [4.532, 5.652, 7.642], [8.241, 4.316, 5.334], [0.747, 9.041, 8.2], [2.826, 3.837, 10.17], [0.299, 7.718, 11.838], [8.177, 8.127, 10.499], [9.892, 6.408, 12.105], [8.18, 1.117, 6.295], [0.695, 7.567, 5.923], [9.844, 1.242, 8.305], [0.072, 10.287, 6.102], [0.232, 5.026, 5.453], [1.908, 9.954, 10.556], [2.716, 5.594, 5.867], [6.854, 4.629, 6.148], [5.634, 1.477, 6.515], [7.288, 1.22, 8.706], [8.096, 6.105, 13.886], [9.772, 1.103, 6.653], [8.462, 9.364, 11.46], [5.046, 8.304, 7.095], [3.22, 8.6, 8.824], [7.507, 5.734, 11.178], [7.72, 6.73, 9.898], [6.85, 6.189, 6.658], [1.723, 8.782, 9.475], [0.929, 5.877, 7.881], [10.278, 2.436, 5.855], [2.149, 6.332, 13.48], [7.044, 1.832, 7.21], [3.552, 1.073, 20.947], [2.968, 2.963, 22.654], [3.678, 10.125, 16.944], [1.72, 6.455, 24.24], [5.823, 4.71, 24.664], [7.02, 4.517, 20.327], [2.18, 9.95, 20.484], [0.573, 4.706, 24.666], [1.72, 2.957, 24.24], [4.608, 3.117, 18.983], [8.218, 2.957, 22.654], [0.215, 9.954, 19.871], [9.453, 6.276, 19.074], [9.632, 8.205, 23.136], [6.97, 2.958, 24.241], [4.728, 1.445, 16.145], [0.465, 4.377, 19.395], [0.576, 8.206, 24.66], [4.382, 8.209, 23.136], [5.497, 9.959, 22.85], [4.352, 4.842, 20.967], [5.447, 4.987, 19.054], [9.994, 9.211, 17.579], [0.575, 1.208, 24.663], [8.217, 6.461, 22.654], [7.081, 1.66, 19.539], [0.817, 2.508, 15.155], [2.904, 6.44, 20.498], [3.016, 4.711, 24.612], [8.15, 6.256, 20.525], [0.246, 6.454, 22.85], [5.774, 1.589, 13.328], [3.058, 7.606, 16.281], [9.709, 0.748, 15.763], [6.064, 2.062, 17.785], [5.076, 0.322, 18.322], [0.248, 2.958, 22.85], [2.966, 9.957, 22.652], [6.626, 9.45, 20.78], [9.633, 4.706, 23.137], [9.343, 1.288, 21.081], [9.506, 4.634, 21.026], [2.188, 5.917, 17.025], [1.485, 6.246, 18.964], [8.267, 1.211, 24.612], [1.719, 9.956, 24.237], [8.644, 10.068, 20.353], [9.359, 3.201, 18.743], [7.07, 9.864, 15.289], [9.633, 1.208, 23.136], [5.824, 1.208, 24.665], [6.968, 6.458, 24.239], [8.272, 2.911, 20.442], [3.017, 8.208, 24.611], [3.141, 3.001, 20.49], [3.016, 1.21, 24.605], [6.502, 6.858, 19.506], [8.264, 4.709, 24.609], [4.382, 4.709, 23.137], [9.86, 8.731, 14.897], [8.268, 8.208, 24.612], [8.216, 9.959, 22.655], [0.192, 7.862, 19.036], [5.496, 2.958, 22.852], [2.967, 6.458, 22.654], [5.825, 8.211, 24.663], [7.812, 2.031, 16.842], [0.244, 9.957, 22.85], [1.855, 4.735, 20.868], [4.384, 1.208, 23.134], [6.97, 9.958, 24.241], [5.496, 6.46, 22.849], [7.697, 9.592, 18.553], [5.564, 6.707, 15.541], [5.055, 8.473, 17.598], [2.115, 0.11, 15.409], [5.69, 10.18, 13.534], [8.483, 9.418, 16.451], [0.872, 4.213, 17.361], [2.742, 9.546, 18.644], [4.154, 8.207, 20.887], [7.264, 9.586, 12.485], [6.849, 5.234, 15.468], [6.276, 4.293, 17.299], [5.653, 8.916, 19.291], [0.434, 7.03, 16.961], [9.176, 8.138, 20.844], [3.834, 6.076, 18.629], [2.531, 1.559, 17.374], [3.66, 6.767, 13.843], [3.626, 3.002, 13.854], [2.892, 2.562, 15.794], [8.925, 4.621, 15.869], [9.638, 2.959, 16.657], [9.836, 6.677, 15.355], [1.314, 5.832, 14.791], [0.479, 0.452, 14.275], [1.448, 2.628, 19.641], [8.192, 7.28, 16.356], [1.544, 8.009, 20.681]]}, "structure_after_r2SCAN": {"cell_angstrom": [10.5, 10.5, 30.0], "elements": "Si O Si O Si O Si Si O O O Si O Si O O O Si O O O O Si O Si O O O O Si O O O O O O Si Si Si Si Si O O O O O Si O O O O O O O O O Si O O O Si Si O O O Si O Si O O Si Si O O Hf Hf O O Hf O Hf O O O O Hf Hf O Hf O Hf O O Hf O O O O O Hf O Hf O O O O Hf O O O O Hf O O Hf O O Hf Hf O O Hf O Hf Hf O Hf O O O Hf O O O Hf O O O O O O Hf Hf O O O O O Zr U O O O O Zr O U O O O O O O U O Zr Zr O U O O O", "tags": "0101000011111101111111011001100100101110100001111000001000010100110100101212211221211221122211122111212111112212111122111222121212212212221212221111111111111111111111111111", "positions_angstrom": [[3.743, 9.258, 7.431], [4.906, 3.401, 11.456], [0.996, 9.025, 6.59], [3.517, 1.349, 10.72], [5.669, 6.847, 7.597], [3.729, 0.395, 7.645], [1.188, 6.043, 6.27], [9.689, 3.949, 6.039], [9.948, 8.962, 12.074], [1.431, 7.6, 12.907], [9.033, 3.841, 12.584], [8.722, 1.165, 9.45], [0.979, 7.546, 10.297], [1.52, 4.125, 10.976], [6.398, 7.084, 9.022], [4.471, 9.066, 14.748], [3.574, 4.396, 15.991], [8.55, 5.362, 12.314], [0.285, 4.647, 10.071], [8.973, 2.327, 10.529], [5.944, 4.047, 13.914], [0.842, 2.864, 11.737], [3.985, 4.706, 6.392], [9.664, 1.224, 12.86], [2.964, 0.091, 11.542], [5.349, 4.508, 5.466], [6.988, 3.467, 7.3], [8.849, -0.237, 10.182], [4.231, 9.746, 12.057], [10.188, 5.199, 8.705], [9.614, 4.097, 7.666], [2.006, 0.458, 12.83], [8.946, 6.193, 8.989], [3.477, 3.138, 6.63], [2.076, 5.21, 12.034], [4.702, 2.614, 8.712], [4.99, 3.04, 13.078], [4.277, 7.436, 14.898], [4.04, 2.779, 10.217], [4.295, 1.884, 7.327], [9.758, 2.558, 11.924], [2.595, 9.152, 6.282], [4.532, 5.652, 7.642], [8.241, 4.316, 5.334], [0.747, 9.041, 8.2], [2.729, 3.716, 10.0], [0.29, 7.596, 11.768], [8.052, 7.924, 10.719], [9.9, 6.275, 12.057], [8.18, 1.117, 6.295], [0.695, 7.567, 5.923], [9.844, 1.242, 8.305], [0.072, 10.287, 6.102], [0.232, 5.026, 5.453], [1.871, 9.905, 10.557], [2.716, 5.594, 5.867], [6.854, 4.629, 6.148], [5.634, 1.477, 6.515], [7.288, 1.22, 8.706], [8.062, 5.951, 13.724], [9.772, 1.103, 6.653], [8.484, 9.29, 11.388], [5.046, 8.304, 7.095], [3.22, 8.6, 8.824], [7.528, 5.476, 11.055], [7.684, 6.622, 9.897], [6.85, 6.189, 6.658], [1.718, 8.744, 9.462], [0.929, 5.877, 7.881], [10.278, 2.436, 5.855], [2.181, 6.191, 13.312], [7.044, 1.832, 7.21], [3.548, 0.753, 20.587], [2.929, 2.624, 22.306], [3.584, 9.904, 16.605], [1.68, 6.116, 23.892], [5.783, 4.37, 24.316], [6.987, 4.248, 20.022], [2.164, 9.629, 20.198], [0.534, 4.366, 24.319], [1.681, 2.618, 23.892], [4.391, 2.925, 18.469], [8.178, 2.617, 22.307], [0.209, 9.643, 19.576], [9.445, 5.93, 18.734], [9.592, 7.866, 22.788], [6.93, 2.618, 23.893], [4.509, 1.305, 15.8], [0.477, 4.062, 19.044], [0.536, 7.866, 24.313], [4.343, 7.87, 22.788], [5.457, 9.62, 22.503], [4.321, 4.498, 20.612], [5.414, 4.763, 18.788], [9.886, 8.877, 17.36], [0.535, 0.868, 24.315], [8.177, 6.121, 22.306], [6.93, 1.583, 19.105], [0.776, 2.115, 14.961], [2.863, 6.145, 20.201], [2.976, 4.371, 24.264], [8.131, 5.941, 20.178], [0.206, 6.114, 22.503], [5.681, 1.568, 13.153], [3.092, 7.476, 16.013], [9.581, 0.42, 15.596], [5.933, 1.875, 17.391], [5.045, 0.09, 17.911], [0.208, 2.618, 22.502], [2.927, 9.617, 22.305], [6.548, 9.286, 20.427], [9.593, 4.366, 22.789], [9.232, 0.969, 20.709], [9.501, 4.285, 20.655], [2.27, 5.804, 16.782], [1.463, 5.941, 18.681], [8.227, 0.872, 24.264], [1.679, 9.616, 23.89], [8.636, 9.716, 20.043], [9.372, 2.882, 18.345], [6.961, 9.668, 15.115], [9.593, 0.869, 22.789], [5.785, 0.868, 24.318], [6.929, 6.119, 23.891], [8.237, 2.625, 20.073], [2.977, 7.868, 24.263], [3.099, 2.668, 20.13], [2.977, 0.87, 24.258], [6.494, 6.615, 19.187], [8.224, 4.369, 24.261], [4.343, 4.369, 22.789], [9.734, 8.407, 14.688], [8.228, 7.869, 24.264], [8.177, 9.62, 22.307], [0.157, 7.545, 18.755], [5.456, 2.619, 22.504], [2.928, 6.119, 22.306], [5.786, 7.871, 24.315], [7.642, 1.881, 16.355], [0.204, 9.617, 22.503], [1.831, 4.39, 20.519], [4.345, 0.868, 22.787], [6.931, 9.618, 23.894], [5.456, 6.12, 22.501], [7.626, 9.379, 18.266], [5.614, 6.642, 15.262], [5.108, 8.218, 17.262], [1.791, -0.593, 15.26], [5.693, 10.174, 13.38], [8.396, 9.086, 16.202], [1.192, 3.907, 17.014], [2.828, 9.23, 18.393], [4.131, 7.887, 20.585], [7.35, 9.768, 12.386], [6.856, 5.122, 15.31], [6.274, 4.126, 17.07], [5.572, 8.677, 18.969], [0.471, 6.802, 16.712], [9.159, 7.798, 20.504], [3.847, 5.933, 18.345], [2.344, 1.149, 16.969], [3.7, 6.636, 13.595], [3.503, 2.928, 13.777], [2.767, 2.62, 15.797], [8.996, 4.387, 15.617], [9.484, 2.584, 16.301], [9.851, 6.351, 15.134], [1.39, 5.609, 14.614], [0.45, 0.112, 14.102], [1.413, 2.284, 19.286], [8.184, 6.929, 16.175], [1.515, 7.692, 20.393]]}, "run_times": ["melt and quench of 2 cells with the learned potential PET-MAD, 64 runs (172 atoms): 4,223 to 6,069 s each on 4 vCPUs (AMD EPYC).", "r²SCAN relaxation, 127 runs (172 atoms): 439 to 5,403 s each on 16 vCPUs (AMD EPYC, Intel Xeon).", "HSE06 single point, 4 runs (172 atoms): 706 to 1,193 s each on 16 vCPUs (AMD EPYC, Intel Xeon)."]}